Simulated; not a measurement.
{"formula": "CsCo2MnBr8", "space_group": "R-3", "property": "relaxed structure and formation energy", "method": {"name": "r²SCAN+U+rVV10 (U = 2.3 eV on Co and 1.7 eV on Mn)", "program": "dft", "known_error": "On oxides and halides with a U in our tests, it missed measured formation enthalpies by 0.03 eV per atom and volumes by 2% on average. Its competing phases and elements may have used any of our builds. Put on one zero, their energies agreed within 0.13 meV per atom in nine of ten, but about one magnetic run in fifty ended in another state."}, "notes": ["The hull is built from a list of measured and predicted phases of these elements, in the same method. Most of those were relaxed by a learned potential and then loosely by DFT, which in a few left the potential's cell as it was.", "The energies of the metals with a U, and of O₂, F₂ and Cl₂, each have a shift that is fitted to measured formation enthalpies.", "The states at the Fermi level are averaged over about 0.1 eV.", "A label such as Br1 counts that element's sites, in the structure's order.", "The formation energy is relative to bcc Cs, Co's fitted energy, Mn's fitted energy and solid Br₂.", "Our list of phases has no other structure of this formula, so none was compared.", "r²SCAN+U+rVV10 can choose the wrong magnetic order, or give one to a crystal that really has none."], "caution": "Some of these results are doubtful; see the notes after them.", "values": {"formation_energy_eV_per_atom": -0.943, "energy_above_hull_meV_per_atom": 82, "band_gap_eV": 0.0, "states_at_fermi_level_per_eV_per_atom": 0.58, "unenhanced_sommerfeld_coefficient_mJ_per_K2_per_mol_of_atoms": 1.37, "density_g_per_cm3": 4.42, "volume_Å3_per_atom": 29.6, "magnetic_order": "ferrimagnetic", "kind_of_order_is_decided_in_this_method": true, "net_moment_μB_per_formula_unit": 2.0, "dimensions_of_bonding": 3, "is_polar": false, "nearest_neighbours_Å": {"Co–Br": 2.36, "Mn–Br": 2.63, "Cs–Br": 3.8}, "neighbours": {"Cs": "12 Br (6 at 3.80 and 6 at 3.85 Å) [CsBr₁₂ cuboctahedron]", "Co": "4 Br (1 at 2.36 and 3 at 2.42 Å) [CoBr₄ tetrahedron, angles 106 to 113°]", "Mn": "6 Br at 2.63 Å [MnBr₆ octahedron]", "Br1": "1 Co at 2.36 Å and 3 Cs at 3.80 Å", "Br2": "1 Co at 2.42 Å, 1 Mn at 2.63 Å (Co–Br–Mn 121°) and 1 Cs at 3.85 Å"}, "lowest_mixture_of_other_formulas": [{"formula": "CoBr2", "space_group": "P-3m1", "share_of_atoms": 0.5, "formation_energy_eV_per_atom": -0.679, "structure_is_from": "the Materials Project"}, {"formula": "CsMnBr3", "space_group": "P6_3/mmc", "share_of_atoms": 0.278, "formation_energy_eV_per_atom": -1.643, "structure_is_from": "the Materials Project"}, {"formula": "CsBr4", "space_group": "P2_1/c", "share_of_atoms": 0.139, "formation_energy_eV_per_atom": -0.894, "structure_is_by_analogy": true}, {"formula": "MnBr2", "space_group": "P-3m1", "share_of_atoms": 0.083, "formation_energy_eV_per_atom": -1.259, "structure_is_from": "the Materials Project"}], "energy_above_that_mixture_meV_per_atom": 82}, "structure": {"cell": {"a": 6.581, "c": 28.413}, "sites": [["Cs", "3a", 0, 0, 0], ["Co", "6c", 0, 0, 0.2439], ["Mn", "3b", 0, 0, 0.5], ["Br", "6c", 0, 0, 0.3271], ["Br", "18f", -0.0208, 0.3134, 0.4462]], "relaxed_in": "r²SCAN+U+rVV10 (U = 2.3 eV on Co and 1.7 eV on Mn)", "before_relaxation": {"source": "a calculated one from the Alexandria database", "space_group": "R-3", "cell": {"a": 6.763, "c": 30.219}, "sites": [["Cs", "3a", 0, 0, 0], ["Co", "6c", 0, 0, 0.2424], ["Mn", "3b", 0, 0, 0.5], ["Br", "6c", 0, 0, 0.3196], ["Br", "18f", 0.0012, 0.3254, 0.4473]]}}, "notes_on_the_results": {"notes": ["DFT reaches this structure both by itself and after a learned potential has taken the relaxation's first steps. No distortion of lower symmetry was looked for, except any that an order of spins or orbitals brings, so the crystal may be unstable against one.", "Through its 4 Br, Co shares corners with 3 Mn. Through its 6 Br, Mn shares corners with 6 Co. That count leaves out Cs.", "Occupations of the d shells' natural orbitals, out of 1 for each spin, with U = 2.3 eV on Co and 1.7 eV on Mn: Co, majority 1.00 × 5 and minority 0.96 × 2, 0.15, 0.12 × 2; Mn, majority 1.00 × 3, 0.94 × 2 and minority 0.13 × 2, 0.04, 0.03 × 2.", "The electrons with a U may settle in several states, and this is the lowest that a search found in this cell.", "Its Fermi level lies about 0.2 eV below a gap of about 2.6 eV, with 1 hole between them for every 12 atoms.", "The crystal comes out as a metal with its U, which suits insulators: a U favours moments, and an order of charges or orbitals that would open a gap can be missed."]}, "run_times": {"relaxation_and_ground_state": ["The learned potential PET-OMat, first guess at the structure, which DFT may not use (12 atoms): 14 s on 4 vCPUs (AMD EPYC).", "r²SCAN+U+rVV10 single point, 12 runs (12 atoms, spin-polarised): from 21 s to 40 s (both of those: 32 k-points) on 4 vCPUs (Intel Xeon), summing to 6.2 min.", "r²SCAN+U+rVV10 single point, 19 runs (spin-polarised): from 8 s (12 atoms, 32 k-points, light settings) to 49 s (24 atoms, 64 k-points, light settings) on 16 vCPUs (Intel Xeon), summing to 7.1 min.", "r²SCAN+U+rVV10 search for the lowest filling of the orbitals, 3 runs (12 atoms, 16 k-points, spin-polarised, light settings): 75 s to 4.0 min each on 4 vCPUs (Intel Xeon), summing to 9.2 min.", "r²SCAN+U+rVV10 relaxation, 3 runs (12 atoms, spin-polarised): from 20 s (49 k-points, 5 steps) to 24 s (108 k-points, 8 steps) on 16 vCPUs (Intel Xeon), summing to 65 s.", "r²SCAN+U+rVV10 single point with band energies, 2 runs (12 atoms, 256 k-points, spin-polarised): 27 s (bands at 18 k-points) and 58 s (bands at 112 k-points) on 16 vCPUs (Intel Xeon).", "Together these used 3.6 vCPU-hours."]}}